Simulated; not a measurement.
{"formula": "Ra2BiIrO6", "space_group": "Fm-3m", "property": "band gap", "method": {"name": "HSE06, without phonons or spin–orbit coupling", "program": "dft", "known_error": "In our one test on a magnet of a 4d or 5d metal HSE06's gap was about 2 eV wider than the measured one, and in 44 magnetic insulators of 3d metals it missed by 0.7 eV on average."}, "notes": ["The least direct gap is taken within one spin.", "Spin–orbit coupling, which is left out, may narrow or close this gap.", "In our tests on 266 insulators with bismuth, it took 0.45 eV off the gap in the median, and up to 1.7.", "HSE06's band edges were sought on its k-mesh, at points where the ground state's bands lie at or near their edges, and where its own levels pointed to a narrower gap. So a place that symmetry doesn't fix is usually taken from those bands, and is only rough.", "HSE06 with spin–orbit coupling isn't set up here for magnets.", "Coordinates of k are in the reciprocal axes of the conventional cell.", "The remaining notes are on the crystal's structure and ground state.", "Nearly all the compounds of Ra from which the hull is built are copies of like elements' compounds, so a missing competing phase is likelier than usual.", "Without a U, r²SCAN can turn an insulating oxide or halide with moments into a metal.", "The magnetic orders were compared without spin–orbit coupling, which is strong on Ir, and can change which is lowest.", "r²SCAN can give a metal moments that are too large, or that the real one lacks, and can choose the wrong order."], "caution": "Some of these results are doubtful; see the notes after them.", "structure": {"cell": {"a": 8.576}, "sites": [["Ra", "8c", 0.25, 0.25, 0.25], ["Bi", "4a", 0, 0, 0], ["Ir", "4b", 0.5, 0.5, 0.5], ["O", "24e", 0.2689, 0, 0]], "relaxed_in": "r²SCAN", "starting_structure": "a guess, made by putting other elements into another crystal's structure, with its cell estimated from like compounds, by learned potentials and a fit to DFT's volumes"}, "values": {"band_gap_eV": 1.17, "gap_type": "indirect", "valence_top_at": "near k = (0.52, 0.52, 0)", "conduction_bottom_at": "L", "least_direct_gap_eV": 1.25, "least_direct_gap_at": "L", "band_gap_with_spin_orbit_eV": null}, "ground_state": {"method": "r²SCAN", "program": "dft", "energy_above_hull_meV_per_atom": 16, "band_gap_eV": 0.0, "band_gap_with_spin_orbit_eV": 0.0, "magnetic_order": "ferromagnetic"}, "notes_on_the_results": {"notes": ["Both edges belong to the minority spin.", "HSE06 can hold up moments and open a false gap in a compound of a 4d or 5d metal that is really a metal, as many ruthenates and molybdates are.", "The structure was relaxed as a metal's, since r²SCAN leaves it no gap.", "The remaining notes are on the crystal's structure and ground state.", "The crystal's relaxation began in space group P-1 with 10 atoms in the primitive cell, and ended within 0.03 Å of the higher symmetry of space group Fm-3m.", "Spin–orbit coupling takes the ground state's density of states at the Fermi level from 0.35 to 0.15 per eV per atom."]}, "run_times": {"this_property": ["HSE06 single point with band energies (10 atoms, 5×5×5 k-mesh, bands at 18 k-points, spin-polarised): 2.5 min on 32 vCPUs (Intel Xeon)."]}}